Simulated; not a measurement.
{"formula": "Cs2KVF6", "space_group": "R-3m", "property": "electric field gradients and quadrupole couplings", "method": {"name": "r²SCAN+U (U = 1 eV on V)", "program": "dft", "known_error": "In our tests on 74 crystals, none a known magnet or with a U, 83 quadrupole couplings lay typically 10% from the measured ones, but small ones can be far off, and in four salts with nearly degenerate d orbitals Fe's Mössbauer splittings were mostly 1.6 to 3 times too large."}, "notes": ["The gradients are for atoms at rest. Vzz is the tensor's principal value of largest size. A coupling is the size of eQVzz/h, for the isotope's tabulated quadrupole moment Q (Stone, IAEA, INDC(NDS)-0833, 2021).", "The gradients are those of the magnetic state, whose order, uneven filling of the orbitals or slight distortion can give a site a gradient or an asymmetry that the structure's symmetry forbids. Where it makes a site's atoms differ, the largest is given. An NQR line leaves out the hyperfine field of that order, which would split it.", "The remaining notes are on the crystal's structure and ground state.", "In our tests on five chlorides and bromides, the gap in r²SCAN with a U was up to 1.5 eV too narrow. We have tested no fluoride, whose gap may be several eV too narrow.", "r²SCAN+U can choose the wrong magnetic order, or give one to a crystal that really has none.", "With a U, an order of the d orbitals can distort a crystal far more than it really does."], "caution": "The crystal's structure or ground state is in some doubt; see the notes after the results.", "values": {"sites": {"Cs": {"Vzz_1e21_V_per_m2": 0.63, "asymmetry": 0.0, "isotope": "133Cs", "quadrupole_coupling_size_MHz": 0.052, "highest_NQR_line_MHz": 0.011}, "K": {"Vzz_1e21_V_per_m2": -0.056, "asymmetry": 0.0, "isotope": "39K", "quadrupole_coupling_size_MHz": 0.081, "highest_NQR_line_MHz": 0.041}, "V": {"Vzz_1e21_V_per_m2": 8.51, "asymmetry": 0.0, "isotope": "51V", "quadrupole_coupling_size_MHz": 10.7, "highest_NQR_line_MHz": 2.29}, "F": {"Vzz_1e21_V_per_m2": 5.27, "asymmetry": 0.37, "Vzz_axis": "towards a neighbouring V"}}}, "structure": {"cell": {"a": 6.385, "c": 15.72}, "sites": [["Cs", "6c", 0, 0, 0.2492], ["K", "3a", 0, 0, 0], ["V", "3b", 0, 0, 0.5], ["F", "18h", 0.144, 0.856, 0.5719]], "relaxed_in": "r²SCAN+U (U = 1 eV on V)", "starting_structure": "a measured one from the Crystallography Open Database"}, "ground_state": {"method": "r²SCAN+U", "program": "dft", "energy_above_hull_meV_per_atom": 0, "magnetic_order": "ferromagnetic", "kind_of_order_is_decided_in_this_method": false}, "notes_on_the_results": {"notes": ["By Löwdin's projections, F's p orbital along the axis of Vzz holds 1.84 electrons, and the two across it 1.90 each on average. These counts move charge from anions to cations, so they compare only between sites with like neighbours, and to about 0.03 electron. In our tests an imbalance of under 0.2 electron followed the gradient poorly.", "The remaining notes are on the crystal's structure and ground state.", "The crystal's structure is within 0.1 Å of space group Fm-3m.", "The crystal's relaxation began in space group Fm-3m with 10 atoms in the primitive cell, and didn't keep that symmetry.", "The magnetic order is undecided, since the lowest states are too close to rank with confidence.", "The electrons with a U may settle in several states, and this is the lowest that a search found in this cell."]}, "run_times": {"this_property": ["r²SCAN+U single point with electric field gradients (10 atoms, 6×6×6 k-mesh, spin-polarised): 19 s on 4 vCPUs (AMD EPYC).", "r²SCAN+U single point (10 atoms, 6×6×6 k-mesh, spin-polarised): 26 s on 4 vCPUs (AMD EPYC).", "Together these used 3.0 vCPU-minutes."]}}